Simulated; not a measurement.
{"formula": "CaAu4Sn5", "space_group": "Immm", "property": "relaxed structure and formation energy", "method": {"name": "r²SCAN", "program": "our DFT code", "known_error": "On alloys and other crystals with few anions or none in our tests, it missed measured formation enthalpies by 0.05 eV per atom and volumes by 1.5% on average. Its competing phases and elements may have used any of our builds. Put on one zero, their energies agreed within 0.13 meV per atom in nine of ten, but about one magnetic run in fifty ended in another state."}, "notes": ["The values with spin–orbit coupling rest on a further run, with no atom moved. All the others leave it out. In our tests on six compounds, our DFT code and VASP differed by 0.01 eV per atom on average in the coupling's effect on the formation energy.", "The hull is built from a list of measured and predicted phases of these elements, in the same method. Most of those were relaxed by a learned potential and then loosely by DFT, which in a few left the potential's cell as it was.", "In our tests the cohesive energies of 22 transition metals missed by 0.4 eV per atom on average, and a compound carries its elements' errors in proportion.", "The states at the Fermi level are averaged over about 0.1 eV.", "A label such as Au1 counts that element's sites, in the structure's order.", "The formation energy is relative to fcc Ca, fcc Au and grey Sn.", "Our list of phases has no other structure of this formula, so none was compared.", "r²SCAN puts grey tin, the reference for Sn, about 0.1 eV per atom too far below white tin, the metal (against the real difference in Mehl et al., arXiv:2010.07168). So a metal's formation energy can be about 0.1 eV too high for each Sn atom, as our fit to measured intermetallics also finds, with a wide scatter. That changes its energy above the hull only where elemental Sn is a competing phase."], "values": {"formation_energy_eV_per_atom": -0.264, "energy_above_hull_meV_per_atom": 61, "cohesive_energy_eV_per_atom": 3.47, "band_gap_eV": 0.0, "states_at_fermi_level_per_eV_per_atom": 0.39, "unenhanced_sommerfeld_coefficient_mJ_per_K2_per_mol_of_atoms": 0.93, "density_g_per_cm3": 9.12, "volume_Å3_per_atom": 25.88, "magnetic_order": "none", "formation_energy_with_spin_orbit_eV_per_atom": -0.276, "band_gap_with_spin_orbit_eV": 0.0, "states_at_fermi_level_with_spin_orbit_per_eV_per_atom": 0.4, "dimensions_of_bonding": 3, "is_polar": false, "nearest_neighbours_Å": {"Au–Sn": 2.69, "Ca–Au": 3.14}, "neighbours": {"Ca": "6 Au (4 at 3.14 and 2 at 3.30 Å)", "Au1": "4 Sn (2 at 2.69 and 2 at 2.73 Å), 2 Ca at 3.14 Å and 1 Au at 3.24 Å", "Au2": "6 Sn (4 at 2.81 and 2 at 2.82 Å) and 1 Ca at 3.30 Å", "Sn1": "4 Au at 2.73 Å [square, angles 73 to 107°]", "Sn2": "4 Au (1 at 2.69, 2 at 2.81 and 1 at 2.82 Å) and 3 Sn (1 at 3.22 and 2 at 3.31 Å)"}, "shortest_distances_of_other_pairs_Å": {"Ca–Sn": 3.78}, "lowest_mixture_of_other_formulas": [{"formula": "Au2Sn3", "space_group": "Pnma", "share_of_atoms": 0.5, "formation_energy_eV_per_atom": -0.115, "structure_is_from": "our own calculations"}, {"formula": "CaAuSn", "space_group": "Pnma", "share_of_atoms": 0.3, "formation_energy_eV_per_atom": -0.802, "structure_is_from": "the Materials Project"}, {"formula": "AuSn", "space_group": "P6_3/mmc", "share_of_atoms": 0.2, "formation_energy_eV_per_atom": -0.13, "structure_is_from": "the Materials Project"}], "energy_above_that_mixture_meV_per_atom": 61}, "structure": {"cell": {"a": 4.401, "b": 7.705, "c": 15.262}, "sites": [["Ca", "2a", 0, 0, 0], ["Au", "4h", 0, 0.21, 0.5], ["Au", "4i", 0, 0, 0.2159], ["Sn", "2d", 0.5, 0, 0.5], ["Sn", "8l", 0, 0.2909, 0.3283]], "relaxed_in": "r²SCAN", "before_relaxation": {"source": "a calculated one from the Alexandria database", "space_group": "C2/m", "cell": {"a": 15.676, "b": 4.656, "c": 7.187, "beta": 100.77}, "sites": [["Ca", "2a", 0, 0, 0], ["Au", "4i", 0.1949, 0, 0.2387], ["Au", "4i", 0.4659, 0, 0.2698], ["Sn", "2c", 0, 0, 0.5], ["Sn", "4i", 0.323, 0, 0.9921], ["Sn", "4i", 0.3424, 0, 0.5568]]}}, "notes_on_the_results": {"notes": ["DFT reaches this structure both by itself and after a learned potential has taken the relaxation's first steps. No distortion of lower symmetry was looked for, except any that an order of spins or orbitals brings, so the crystal may be unstable against one.", "The crystal's relaxation began in space group C2/m with 10 atoms in the primitive cell, and ended within 0.03 Å of the higher symmetry of space group Immm.", "No lower state came from starting with parallel spins."]}, "run_times": {"relaxation_and_ground_state": ["The learned potential PET-MAD, first guess at the structure, which DFT may not use (10 atoms): 12 s on 4 vCPUs (AMD EPYC).", "Our DFT code, r²SCAN single point, 3 runs (10 atoms): from 8 s (135 k-points, light settings) to 14 s (48 k-points, spin-polarised) on 4 vCPUs (AMD EPYC), summing to 36 s.", "Our DFT code, r²SCAN single point, 2 runs (10 atoms, 135 k-points, spin-polarised, light settings): 8 to 10 s each on 16 vCPUs (AMD EPYC).", "Our DFT code, r²SCAN relaxation, 5 runs (10 atoms): from 12 s (60 k-points, 7 steps) to 28 s (160 k-points, 8 steps) on 16 vCPUs (AMD EPYC), summing to 91 s.", "Our DFT code, r²SCAN single point with band energies (10 atoms, 200 k-points, bands at 282 k-points): 18 s on 16 vCPUs (AMD EPYC).", "Our DFT code, r²SCAN single point with density of states (10 atoms, 80 k-points, 640-point k-mesh for the density of states): 18 s on 16 vCPUs (AMD EPYC).", "Our DFT code, r²SCAN+SOC single point with density of states (10 atoms, 80 k-points, 640-point k-mesh for the density of states): 51 s on 16 vCPUs (AMD EPYC).", "Together these used 55 vCPU-minutes."]}}